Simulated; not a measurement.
{"formula": "Pt6Cu5Al", "space_group": "Cmmm", "property": "Bader charges", "method": {"name": "r²SCAN, with Bader's analysis of the density", "program": "our DFT code", "known_error": "In our tests on over 100 crystals, our DFT code's and VASP's mean charges of an element differed by 0.01 e in the median, and by about 0.3 e at most, in perchlorates, where our DFT code's match a calculation with all the electrons."}, "notes": ["Sites are numbered by element in the order of the structure's list, and are given only where an element's atoms differ by 0.05 e or more.", "A Bader charge is not an oxidation state: in a salt it's usually smaller, and in an alloy it also counts how the atoms share the space.", "Our own script averages the atoms' charges, and gives any maximum of the density on a bond between two like atoms of a non-metal or metalloid to those atoms.", "Electrons between the atoms, as in an electride, count as an atom's unless the density has a maximum there.", "The values leave out spin–orbit coupling."], "values": {"mean_charges_e": {"Pt": -0.69, "Cu": 0.38, "Al": 2.21}, "charges_of_unlike_sites_e": {"Pt1": -0.83, "Pt2": -0.62}, "mean_basin_volumes_Å3": {"Pt": 17.9, "Cu": 10.1, "Al": 4.7}}, "structure": {"cell": {"a": 3.95, "b": 11.824, "c": 6.958}, "sites": [["Pt", "4k", 0, 0, 0.2595], ["Pt", "8n", 0, 0.3339, 0.2491], ["Cu", "2b", 0.5, 0, 0], ["Cu", "4i", 0, 0.1636, 0], ["Cu", "4j", 0, 0.1718, 0.5], ["Al", "2c", 0.5, 0, 0.5]], "relaxed_in": "r²SCAN", "starting_structure": "a calculated one from the Alexandria database"}, "ground_state": {"method": "r²SCAN", "program": "our DFT code", "energy_above_hull_meV_per_atom": 4, "magnetic_order": "none"}, "run_times": {"this_property": ["Our DFT code, r²SCAN single point with Bader charges (12 atoms, 540 k-points): 57 s on 4 vCPUs (AMD EPYC)."]}}